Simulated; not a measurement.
{"formula": "IrSb3", "space_group": "Im-3", "property": "relaxed structure and ground state", "method": {"name": "vdW-DF2", "program": "VASP 6.6.1", "in_general": "The crystal is relaxed with density functional theory in VASP, a plane-wave PAW code, using vdW-DF2, a nonlocal van der Waals functional, with spin. DFT starts from a learned potential's guess (PET-MAD or PET-OMat) where that lies near the starting structure, and from the starting structure too where the guess goes far. A few collinear magnetic orders are tried wherever a moment survives, and the relaxation keeps the starting symmetry unless such an order lowers it. All this is at 0 K, for perfectly ordered crystals, without zero-point energy, spin–orbit coupling or a Hubbard U. VASP gives the energies, forces and stresses, and our own optimiser moves the atoms and the cell, with the stress corrected for the finite cutoff."}, "structure": {"cell": {"a": 9.717}, "sites": [["Ir", "8c", 0.25, 0.25, 0.25], ["Sb", "24g", 0, 0.1529, 0.3392]], "relaxed_in": "vdW-DF2", "starting_structure": "a measured one from the Crystallography Open Database", "before_relaxation": {"space_group": "Im-3", "cell": {"a": 9.249}, "sites": [["Ir", "8c", 0.25, 0.25, 0.25], ["Sb", "24g", 0, 0.157, 0.343]]}}, "values": {"volume_Å3_per_atom": 28.68, "density_g_per_cm3": 8.07, "formation_energy_eV_per_atom": -0.205, "band_gap_eV": 0.0, "magnetic_order": "none"}, "measured": ["Measured at an unlisted temperature: a = 9.249 Å (Kjekshus and Pedersen, Acta Crystallographica 14, 1065, 1961; COD 2310426). The relaxed volume is 16.0% larger. In the measured cell, the relaxed fractional coordinates put every atom within 0.06 Å of its measured place."], "notes_on_the_results": {"notes": ["Relaxed IrSb₃: space group Im-3, 16 atoms in the primitive cell, 28.68 Å³ per atom, 8.07 g/cm³", "Neighbours: Ir has 6 Sb at 2.75 Å [octahedron, angles 85 to 95°]. Sb has 2 Ir at 2.75 Å and 2 Sb at 2.97 and 3.13 Å.", "Formation energy: −0.205 eV per atom, from fcc Ir (space group Fm-3m) and rhombohedral Sb (space group R-3m).", "Magnetism: no moments survive from a start with parallel spins.", "Band gap (vdW-DF2): none, or under 0.05 eV, as the valence and conduction bands touch or nearly do. The density of states at the Fermi level, averaged over about 0.1 eV, is under 0.02 per eV per atom."]}, "run_times": {"this_calculation": ["VASP, vdW-DF2 single point, 2 runs (16 atoms): 2.0 min (3×3×3 k-mesh, spin-polarised, light settings) and 2.4 min (5×5×5 k-mesh) on 32 vCPUs.", "The learned potential PET-OMat, finite-difference Hessian to precondition DFT's relaxation (16 atoms): 10 s on 4 vCPUs (AMD EPYC).", "VASP, vdW-DF2 relaxation (16 atoms, 4×4×4 k-mesh, 4 steps): 5.2 min on 32 vCPUs (AMD EPYC).", "VASP, vdW-DF2 single point with band energies (16 atoms, 5×5×5 k-mesh, bands at 81 k-points): 12 min on 32 vCPUs (AMD EPYC).", "Together these used 12 vCPU-hours."]}}